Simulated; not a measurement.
{"material": "amorphous Si₀.₆Hf₀.₄O₂ on SiGe", "family": "amorphous oxides melted in DFT on cubic channels", "design": {"channel": "SiGe", "host": "Si", "guest": "Hf", "share": 0.4, "nitrogen": 0}, "what": "one periodic stack of amorphous Si₀.₆Hf₀.₄O₂ and SiGe(001), with two interfaces", "formula": "Hf17Ge44O100Si69", "method": "A stack is periodic, with two abrupt interfaces on SiGe(001), and has no native oxide, interlayer, hydrogen or fixed charge. The insulator has just enough extra anions to take the electrons of the faces' cut bonds. The channel is an unstrained, ordered cell of eight atoms, and not a random alloy. The insulator was first melted and quenched between the faces by the learned potential PET-MAD. It was melted again by Langevin dynamics in r²SCAN (420 eV, Γ point, steps of 3 fs, every mass set to 25 u), for 3.6 ps at 4500 K, and cooled over 8.1 ps. The channel was held as the potential had left it, and its outer three planes were freed below 1100 K. Then r²SCAN relaxed it for up to about eight steps at one k-point, with the channel's inner planes held, and lined up the two sides by the potentials at their atoms. The insulator's edges are medians over 6 cells of the glass alone, which PET-MAD quenched and r²SCAN relaxed. They are from PBE0 with 1/ε∞ of exact exchange, in one snapshot of PET-MAD's zero-point and 300 K vibrations. The channel's edges are HSE06's at r²SCAN's lattice, with the valence edge raised as spin–orbit coupling raises r²SCAN's. The code is our DFT code, but for the channel's lattice and spin–orbit shift and the glass's ε∞, which are VASP's.", "check_against_measurements": {"summary": "This method failed its check, on eight pairs whose measured values were already known, all by internal photoemission in one group. The insulator's conduction edge over the channel's valence edge was 0.46 eV off about its mean miss (root mean square), where 0.35 was asked. The same stacks gave about 0.6 without the DFT melt, and one value for every pair would give 0.22. The edge lay 0.4 eV too low on silicon, on average, with ZrO₂'s 0.9 eV too low, and 0.4 eV too high on Ge and GaAs. Barriers for holes weren't scored. The channel's gap, which the barrier for electrons subtracts, is unchecked, as are the density, the permittivity and the bonds.", "properties": {}}, "caveats": ["The channel's faces keep much of the shape that the potential gave them. In trials, about three quarters of silicon's bonds to the insulator outlasted the DFT melt, and a third of Ge's and GaAs's. A silica-rich glass may melt only in part, as half or more of a silica layer's bonds outlasted it too.", "A stack has a gap if r²SCAN gives it over 0.3 eV at its one k-point. The others are averaged in, and the mean is unsound if they are the majority.", "By our own rule, a cell is partly crystallised if its cations' strongest Bragg peak is over half a perfect crystal's. Glassy ones have 0.15 to 0.4 of it, and some lie between.", "The hybrid's gaps of these glasses can miss those of real films by about 2 eV either way. Silica's is 9.9 eV against a measured 8.9 (Afanas'ev and Stesmans, 2000)."], "this_stack": {"electron_barrier_ev": 1.986, "hole_barrier_ev": 5.114, "r2scan_gap_at_one_k_point_ev": 0.327}, "mean_of_all_stacks": {"electron_barrier_ev": 2.784, "hole_barrier_ev": 4.316, "percent_with_a_gap": 50.0}, "partly_crystallised": false, "strongest_bragg_peak_of_the_cations": 0.179, "mean_atom_of_the_channel_faces": {"bonds_to_insulator_anions": 1.938, "bonds_to_insulator_cations": 0.0, "bonds_along_the_face": 0.0, "share_with_under_four_bonds": 0.188}, "largest_force_left_ev_angstrom": 0.089, "without_the_dft_melt": {"electron_barrier_ev": 2.457, "hole_barrier_ev": 4.642}, "share_of_face_bonds_that_outlasted_the_dft_melt": 0.74, "share_of_insulator_bonds_that_outlasted_it": 0.38, "oxygen_oxygen_bonds": 0, "structure_from_learned_potential": {"lattice_angstrom": [[11.106, 0.0, 0.0], [0.0, 11.106, 0.0], [0.0, 0.0, 32.72]], "sites_fractional": [["Si", 0.0036, 0.9812, 0.4168], ["Ge", 0.256, 0.2704, 0.4104], ["Si", 0.9373, 0.5337, 0.4391], ["Ge", 0.2749, 0.7397, 0.421], ["Si", 0.5373, 0.0134, 0.4296], ["Ge", 0.7388, 0.2395, 0.426], ["Si", 0.4799, 0.4531, 0.4223], ["Ge", 0.7818, 0.7891, 0.4216], ["Si", 0.0934, 0.395, 0.3883], ["Ge", 0.3839, 0.1103, 0.3844], ["Si", 0.133, 0.8603, 0.3794], ["Ge", 0.3983, 0.6126, 0.3806], ["Si", 0.6239, 0.3662, 0.3798], ["Ge", 0.8899, 0.1321, 0.3828], ["Si", 0.6245, 0.8804, 0.382], ["Ge", 0.8794, 0.6366, 0.3791], ["Si", 0.0061, 0.258, 0.3403], ["Ge", 0.2486, 0.9977, 0.3398], ["Si", 0.0075, 0.7493, 0.337], ["Ge", 0.2439, 0.5014, 0.3423], ["Si", 0.5012, 0.2436, 0.3391], ["Ge", 0.7518, 0.0071, 0.3404], ["Si", 0.5084, 0.7504, 0.3397], ["Ge", 0.7469, 0.5017, 0.3403], ["Si", 0.1223, 0.125, 0.297], ["Ge", 0.3778, 0.375, 0.297], ["Si", 0.1223, 0.625, 0.297], ["Ge", 0.3778, 0.875, 0.297], ["Si", 0.6223, 0.125, 0.297], ["Ge", 0.8778, 0.375, 0.297], ["Si", 0.6223, 0.625, 0.297], ["Ge", 0.8778, 0.875, 0.297], ["Si", 0.0027, 0.0, 0.2546], ["Ge", 0.2472, 0.25, 0.2546], ["Si", 0.0027, 0.5, 0.2546], ["Ge", 0.2472, 0.75, 0.2546], ["Si", 0.5027, 0.0, 0.2546], ["Ge", 0.7472, 0.25, 0.2546], ["Si", 0.5027, 0.5, 0.2546], ["Ge", 0.7472, 0.75, 0.2546], ["Si", 0.1223, 0.375, 0.2121], ["Ge", 0.3778, 0.125, 0.2121], ["Si", 0.1223, 0.875, 0.2121], ["Ge", 0.3778, 0.625, 0.2121], ["Si", 0.6223, 0.375, 0.2121], ["Ge", 0.8778, 0.125, 0.2121], ["Si", 0.6223, 0.875, 0.2121], ["Ge", 0.8778, 0.625, 0.2121], ["Si", 0.0027, 0.25, 0.1697], ["Ge", 0.2472, 0.0, 0.1697], ["Si", 0.0027, 0.75, 0.1697], ["Ge", 0.2472, 0.5, 0.1697], ["Si", 0.5027, 0.25, 0.1697], ["Ge", 0.7472, 0.0, 0.1697], ["Si", 0.5027, 0.75, 0.1697], ["Ge", 0.7472, 0.5, 0.1697], ["Si", 0.1223, 0.125, 0.1273], ["Ge", 0.3778, 0.375, 0.1273], ["Si", 0.1223, 0.625, 0.1273], ["Ge", 0.3778, 0.875, 0.1273], ["Si", 0.6223, 0.125, 0.1273], ["Ge", 0.8778, 0.375, 0.1273], ["Si", 0.6223, 0.625, 0.1273], ["Ge", 0.8778, 0.875, 0.1273], ["Si", 0.0033, 0.9993, 0.0821], ["Ge", 0.2485, 0.2452, 0.0835], ["Si", 0.9987, 0.5061, 0.0857], ["Ge", 0.2473, 0.7515, 0.0854], ["Si", 0.4971, 0.0104, 0.0844], ["Ge", 0.7433, 0.2473, 0.084], ["Si", 0.5032, 0.5023, 0.0861], ["Ge", 0.7486, 0.7506, 0.0825], ["Si", 0.1148, 0.3742, 0.0466], ["Ge", 0.3853, 0.1379, 0.036], ["Si", 0.1298, 0.872, 0.0395], ["Ge", 0.3852, 0.6315, 0.0452], ["Si", 0.6114, 0.3745, 0.0429], ["Ge", 0.8761, 0.1279, 0.0407], ["Si", 0.6144, 0.8822, 0.0449], ["Ge", 0.8909, 0.6339, 0.0383], ["Si", 0.9762, 0.281, 0.0021], ["Ge", 0.2769, 0.9835, 0.9962], ["Si", 0.059, 0.7143, 0.995], ["Ge", 0.2513, 0.4979, 0.0097], ["Si", 0.4666, 0.3034, 0.9919], ["Ge", 0.7384, 0.0003, 0.0006], ["Si", 0.4824, 0.776, 0.0022], ["Ge", 0.7632, 0.4805, 0.0056], ["Hf", 0.6497, 0.4144, 0.8193], ["O", 0.2817, 0.1961, 0.5748], ["O", 0.4008, 0.6576, 0.7596], ["O", 0.9028, 0.5963, 0.892], ["O", 0.2362, 0.6287, 0.4588], ["Si", 0.1992, 0.5262, 0.8286], ["O", 0.8869, 0.6327, 0.568], ["O", 0.1653, 0.6015, 0.5381], ["O", 0.134, 0.1181, 0.8818], ["O", 0.4457, 0.7817, 0.5291], ["O", 0.3925, 0.5168, 0.5759], ["Hf", 0.6379, 0.1661, 0.9096], ["Si", 0.3129, 0.8649, 0.6248], ["O", 0.7338, 0.5168, 0.7662], ["O", 0.1796, 0.7307, 0.7438], ["O", 0.0854, 0.0168, 0.4563], ["O", 0.9531, 0.6789, 0.7572], ["O", 0.8695, 0.3716, 0.9876], ["Si", 0.9403, 0.0091, 0.7356], ["O", 0.0167, 0.5915, 0.4753], ["Si", 0.2641, 0.0869, 0.9016], ["O", 0.9829, 0.0496, 0.6899], ["O", 0.3456, 0.9817, 0.8789], ["O", 0.2177, 0.5053, 0.7787], ["O", 0.6899, 0.5115, 0.959], ["O", 0.7871, 0.7275, 0.4705], ["O", 0.0051, 0.8002, 0.6887], ["Si", 0.8001, 0.6989, 0.8852], ["O", 0.891, 0.9011, 0.431], ["O", 0.553, 0.475, 0.4632], ["Hf", 0.2045, 0.5791, 0.5956], ["O", 0.759, 0.2684, 0.478], ["O", 0.5879, 0.2745, 0.7076], ["O", 0.2041, 0.8962, 0.6546], ["Si", 0.4654, 0.9668, 0.8509], ["O", 0.831, 0.8782, 0.9837], ["O", 0.8545, 0.309, 0.5695], ["O", 0.3501, 0.3927, 0.979], ["O", 0.3156, 0.1708, 0.6556], ["O", 0.4158, 0.9974, 0.8046], ["O", 0.9883, 0.36, 0.8918], ["Si", 0.723, 0.9671, 0.5707], ["O", 0.8405, 0.8217, 0.9058], ["O", 0.4395, 0.897, 0.647], ["O", 0.2373, 0.6702, 0.8235], ["Si", 0.9027, 0.5941, 0.6152], ["Hf", 0.412, 0.3355, 0.5842], ["O", 0.932, 0.1408, 0.7589], ["Hf", 0.6379, 0.8802, 0.7301], ["O", 0.6308, 0.7746, 0.7782], ["O", 0.5466, 0.2979, 0.5484], ["O", 0.7224, 0.8399, 0.5473], ["Si", 0.9433, 0.4737, 0.8683], ["O", 0.3362, 0.0997, 0.7358], ["Hf", 0.5, 0.6637, 0.5713], ["O", 0.8314, 0.4561, 0.8352], ["O", 0.6674, 0.6543, 0.8993], ["Si", 0.9155, 0.8806, 0.943], ["O", 0.6266, 0.1249, 0.432], ["O", 0.1532, 0.606, 0.9832], ["Si", 0.5923, 0.5975, 0.9371], ["O", 0.714, 0.2635, 0.7975], ["Si", 0.264, 0.6488, 0.7735], ["O", 0.8228, 0.6939, 0.6426], ["Si", 0.8514, 0.3274, 0.6183], ["O", 0.1109, 0.0785, 0.6048], ["O", 0.5202, 0.5031, 0.7022], ["Si", 0.2225, 0.0596, 0.5712], ["O", 0.5753, 0.5963, 0.8206], ["O", 0.317, 0.723, 0.6092], ["O", 0.8015, 0.2437, 0.703], ["O", 0.3105, 0.9531, 0.5851], ["O", 0.2257, 0.3979, 0.6108], ["Hf", 0.9734, 0.2573, 0.7102], ["O", 0.2379, 0.0366, 0.9479], ["Si", 0.4383, 0.0151, 0.7567], ["Hf", 0.9843, 0.1793, 0.9088], ["O", 0.3501, 0.8436, 0.453], ["O", 0.0446, 0.2285, 0.9632], ["O", 0.5571, 0.7092, 0.9668], ["Si", 0.6872, 0.7276, 0.656], ["O", 0.9537, 0.9384, 0.5187], ["O", 0.6255, 0.5823, 0.541], ["Si", 0.6057, 0.2387, 0.6582], ["O", 0.3597, 0.3261, 0.718], ["O", 0.5296, 0.8313, 0.8485], ["O", 0.5581, 0.3395, 0.8667], ["O", 0.0471, 0.5814, 0.6243], ["Hf", 0.1631, 0.2396, 0.6306], ["O", 0.9765, 0.2812, 0.6428], ["Hf", 0.9011, 0.8114, 0.5575], ["O", 0.5214, 0.4115, 0.7722], ["Si", 0.0849, 0.9453, 0.5001], ["O", 0.7649, 0.7332, 0.8383], ["O", 0.0482, 0.5142, 0.8334], ["O", 0.5285, 0.9543, 0.4751], ["O", 0.0199, 0.9077, 0.7576], ["Si", 0.1374, 0.6571, 0.4936], ["O", 0.7934, 0.9797, 0.7376], ["O", 0.5505, 0.7153, 0.4613], ["Hf", 0.0316, 0.917, 0.643], ["O", 0.5028, 0.3129, 0.6341], ["Hf", 0.7165, 0.2535, 0.535], ["O", 0.6579, 0.7039, 0.7047], ["O", 0.1233, 0.8025, 0.4962], ["O", 0.803, 0.193, 0.8962], ["O", 0.4605, 0.8944, 0.7302], ["Hf", 0.7303, 0.1665, 0.7502], ["O", 0.6675, 0.8809, 0.6637], ["O", 0.2779, 0.4499, 0.8607], ["O", 0.8101, 0.4886, 0.4554], ["O", 0.5677, 0.0579, 0.8678], ["O", 0.5941, 0.9805, 0.5937], ["O", 0.4755, 0.5295, 0.9209], ["Hf", 0.4069, 0.3774, 0.8976], ["O", 0.364, 0.3684, 0.4326], ["O", 0.5889, 0.6906, 0.6232], ["O", 0.8444, 0.9458, 0.5998], ["Si", 0.4689, 0.8187, 0.482], ["O", 0.0448, 0.8181, 0.5941], ["O", 0.3824, 0.8655, 0.9832], ["O", 0.6645, 0.0643, 0.9581], ["Hf", 0.6713, 0.5952, 0.484], ["Hf", 0.9067, 0.5225, 0.7782], ["O", 0.3415, 0.2116, 0.9019], ["O", 0.5809, 0.0609, 0.7528], ["O", 0.5294, 0.2814, 0.9475], ["Si", 0.6204, 0.7354, 0.8271], ["Si", 0.563, 0.9664, 0.6406], ["O", 0.7264, 0.2582, 0.6312], ["Si", 0.4927, 0.3783, 0.7243], ["O", 0.8382, 0.4686, 0.6288], ["O", 0.9553, 0.0122, 0.9314], ["Si", 0.0421, 0.7751, 0.7356], ["O", 0.0226, 0.7826, 0.9532], ["O", 0.5783, 0.0946, 0.6628], ["O", 0.7303, 0.0844, 0.5426], ["Si", 0.2978, 0.2024, 0.7034], ["Hf", 0.568, 0.6002, 0.7515], ["O", 0.9739, 0.4046, 0.7418], ["O", 0.1781, 0.0278, 0.5259], ["O", 0.1543, 0.2387, 0.6975]]}, "structure_after_r2scan_melt": {"lattice_angstrom": [[11.106, 0.0, 0.0], [0.0, 11.106, 0.0], [0.0, 0.0, 32.72]], "sites_fractional": [["Si", 0.9719, 0.9854, 0.4204], ["Ge", 0.2668, 0.2626, 0.437], ["Si", 0.9658, 0.5417, 0.4349], ["Ge", 0.239, 0.7498, 0.4364], ["Si", 0.5137, 0.027, 0.421], ["Ge", 0.7339, 0.2396, 0.4371], ["Si", 0.5081, 0.4711, 0.4271], ["Ge", 0.7595, 0.7866, 0.4152], ["Si", 0.1315, 0.36, 0.385], ["Ge", 0.3724, 0.1421, 0.3824], ["Si", 0.1256, 0.8712, 0.3832], ["Ge", 0.3766, 0.6214, 0.3876], ["Si", 0.6377, 0.3661, 0.381], ["Ge", 0.8671, 0.1393, 0.3823], ["Si", 0.61, 0.888, 0.3783], ["Ge", 0.8768, 0.6392, 0.3794], ["Si", 0.0037, 0.2462, 0.3398], ["Ge", 0.2501, 0.0021, 0.3421], ["Si", 0.0058, 0.7547, 0.3381], ["Ge", 0.2456, 0.4988, 0.3415], ["Si", 0.5043, 0.2527, 0.3389], ["Ge", 0.7471, 0.0056, 0.3384], ["Si", 0.4971, 0.7466, 0.3409], ["Ge", 0.7511, 0.5044, 0.3405], ["Si", 0.1223, 0.125, 0.297], ["Ge", 0.3778, 0.375, 0.297], ["Si", 0.1223, 0.625, 0.297], ["Ge", 0.3778, 0.875, 0.297], ["Si", 0.6223, 0.125, 0.297], ["Ge", 0.8778, 0.375, 0.297], ["Si", 0.6223, 0.625, 0.297], ["Ge", 0.8778, 0.875, 0.297], ["Si", 0.0027, 0.0, 0.2546], ["Ge", 0.2472, 0.25, 0.2546], ["Si", 0.0027, 0.5, 0.2546], ["Ge", 0.2472, 0.75, 0.2546], ["Si", 0.5027, 0.0, 0.2546], ["Ge", 0.7472, 0.25, 0.2546], ["Si", 0.5027, 0.5, 0.2546], ["Ge", 0.7472, 0.75, 0.2546], ["Si", 0.1223, 0.375, 0.2121], ["Ge", 0.3778, 0.125, 0.2121], ["Si", 0.1223, 0.875, 0.2121], ["Ge", 0.3778, 0.625, 0.2121], ["Si", 0.6223, 0.375, 0.2121], ["Ge", 0.8778, 0.125, 0.2121], ["Si", 0.6223, 0.875, 0.2121], ["Ge", 0.8778, 0.625, 0.2121], ["Si", 0.0027, 0.25, 0.1697], ["Ge", 0.2472, 0.0, 0.1697], ["Si", 0.0027, 0.75, 0.1697], ["Ge", 0.2472, 0.5, 0.1697], ["Si", 0.5027, 0.25, 0.1697], ["Ge", 0.7472, 0.0, 0.1697], ["Si", 0.5027, 0.75, 0.1697], ["Ge", 0.7472, 0.5, 0.1697], ["Si", 0.1223, 0.125, 0.1273], ["Ge", 0.3778, 0.375, 0.1273], ["Si", 0.1223, 0.625, 0.1273], ["Ge", 0.3778, 0.875, 0.1273], ["Si", 0.6223, 0.125, 0.1273], ["Ge", 0.8778, 0.375, 0.1273], ["Si", 0.6223, 0.625, 0.1273], ["Ge", 0.8778, 0.875, 0.1273], ["Si", 0.0031, 0.9994, 0.0815], ["Ge", 0.2443, 0.2465, 0.0839], ["Si", 0.998, 0.5032, 0.0846], ["Ge", 0.247, 0.7494, 0.0845], ["Si", 0.5045, 0.003, 0.0849], ["Ge", 0.7509, 0.2444, 0.0873], ["Si", 0.4996, 0.5024, 0.0818], ["Ge", 0.7492, 0.7488, 0.085], ["Si", 0.1113, 0.3727, 0.0432], ["Ge", 0.3747, 0.1201, 0.041], ["Si", 0.1238, 0.8674, 0.0395], ["Ge", 0.3744, 0.6241, 0.0387], ["Si", 0.6382, 0.3788, 0.0468], ["Ge", 0.871, 0.1256, 0.039], ["Si", 0.6198, 0.8727, 0.0455], ["Ge", 0.8929, 0.6438, 0.0409], ["Si", 0.9677, 0.2794, 0.0001], ["Ge", 0.273, 0.9703, 0.0001], ["Si", 0.0367, 0.7302, 0.9939], ["Ge", 0.2375, 0.493, 0.0012], ["Si", 0.4491, 0.2755, 0.9991], ["Ge", 0.729, 1.0, 0.9969], ["Si", 0.4831, 0.7757, 0.0019], ["Ge", 0.7752, 0.4931, 0.0088], ["Hf", 0.6507, 0.3531, 0.7595], ["O", 0.0718, 0.0005, 0.6246], ["O", 0.6042, 0.4362, 0.8667], ["O", 0.9127, 0.5778, 0.8808], ["O", 0.231, 0.61, 0.5274], ["Si", 0.3171, 0.3268, 0.9241], ["O", 0.8907, 0.6581, 0.5309], ["O", 0.2006, 0.7772, 0.6474], ["O", 0.2291, 0.2118, 0.9071], ["O", 0.3821, 0.8536, 0.5243], ["O", 0.2567, 0.581, 0.6049], ["Hf", 0.5789, 0.0282, 0.9139], ["Si", 0.4423, 0.9569, 0.6534], ["O", 0.3465, 0.3476, 0.6901], ["O", 0.2051, 0.6483, 0.8319], ["O", 0.0225, 0.0475, 0.4619], ["O", 0.1693, 0.6551, 0.7241], ["O", 0.8741, 0.3832, 0.9863], ["Si", 0.0542, 0.0055, 0.8517], ["O", 0.0651, 0.6235, 0.4595], ["Si", 0.2664, 0.0614, 0.9071], ["O", 0.9159, 0.0458, 0.7223], ["O", 0.4085, 0.052, 0.9011], ["O", 0.4334, 0.5849, 0.8431], ["O", 0.6927, 0.525, 0.9634], ["O", 0.8577, 0.5106, 0.4659], ["O", 0.3385, 0.6599, 0.7731], ["Si", 0.8047, 0.674, 0.872], ["O", 0.8705, 0.8895, 0.4333], ["O", 0.7115, 0.7275, 0.4618], ["Hf", 0.0736, 0.6852, 0.5191], ["O", 0.6191, 0.1171, 0.4351], ["O", 0.3944, 0.5742, 0.6818], ["O", 0.9151, 0.1431, 0.5893], ["Si", 0.5116, 0.8963, 0.8295], ["O", 0.7832, 0.9469, 0.944], ["O", 0.1529, 0.1257, 0.6983], ["O", 0.5915, 0.2945, 0.0084], ["O", 0.0679, 0.5849, 0.654], ["O", 0.4879, 0.0315, 0.8089], ["O", 0.3764, 0.3836, 0.8828], ["Si", 0.5555, 0.0982, 0.5442], ["O", 0.8523, 0.8053, 0.8827], ["O", 0.5382, 0.7473, 0.7248], ["O", 0.8748, 0.3419, 0.8774], ["Si", 0.8625, 0.2116, 0.628], ["Hf", 0.6829, 0.4674, 0.6058], ["O", 0.1955, 0.0035, 0.8683], ["Hf", 0.9839, 0.8694, 0.7504], ["O", 0.9702, 0.6835, 0.7822], ["O", 0.3829, 0.4376, 0.5471], ["O", 0.7803, 0.2759, 0.7254], ["Si", 0.9669, 0.4559, 0.863], ["O", 0.584, 0.1692, 0.7447], ["Hf", 0.5239, 0.8152, 0.5592], ["O", 0.0877, 0.4068, 0.8835], ["O", 0.6862, 0.6547, 0.8979], ["Si", 0.8992, 0.8833, 0.9217], ["O", 0.6046, 0.9682, 0.5334], ["O", 0.1188, 0.6158, 0.9812], ["Si", 0.6117, 0.6172, 0.9384], ["O", 0.78, 0.5115, 0.7606], ["Si", 0.4727, 0.4915, 0.8783], ["O", 0.0558, 0.7, 0.5843], ["Si", 0.0114, 0.152, 0.7069], ["O", 0.7198, 0.8914, 0.6118], ["O", 0.3358, 0.0495, 0.6447], ["Si", 0.9991, 0.02, 0.5814], ["O", 0.7949, 0.3345, 0.6185], ["O", 0.479, 0.8772, 0.615], ["O", 0.1313, 0.9043, 0.7254], ["O", 0.3723, 0.8828, 0.6901], ["O", 0.4505, 0.6511, 0.5651], ["Hf", 0.1393, 0.5759, 0.7807], ["O", 0.2217, 0.0168, 0.9514], ["Si", 0.4897, 0.1577, 0.7849], ["Hf", 0.0369, 0.2454, 0.8995], ["O", 0.4484, 0.9698, 0.4599], ["O", 0.0111, 0.2159, 0.9577], ["O", 0.5752, 0.7359, 0.9648], ["Si", 0.0393, 0.6288, 0.6997], ["O", 0.0807, 0.8519, 0.5038], ["O", 0.5889, 0.2281, 0.5237], ["Si", 0.6612, 0.0185, 0.6238], ["O", 0.543, 0.4241, 0.7212], ["O", 0.3866, 0.8195, 0.8324], ["O", 0.5573, 0.2699, 0.8096], ["O", 0.7675, 0.6135, 0.6157], ["Hf", 0.2444, 0.2756, 0.7318], ["O", 0.9538, 0.2192, 0.6667], ["Hf", 0.7361, 0.5994, 0.4996], ["O", 0.5401, 0.4298, 0.6409], ["Si", 0.1035, 0.9943, 0.4992], ["O", 0.7687, 0.654, 0.8247], ["O", 0.9922, 0.4598, 0.8123], ["O", 0.6824, 0.7297, 0.5454], ["O", 0.0206, 0.9351, 0.8099], ["Si", 0.3306, 0.5708, 0.5619], ["O", 0.0281, 0.1515, 0.8486], ["O", 0.5845, 0.5131, 0.4699], ["Hf", 0.1933, 0.9536, 0.6665], ["O", 0.5754, 0.0181, 0.6662], ["Hf", 0.515, 0.3854, 0.5119], ["O", 0.9972, 0.5068, 0.7261], ["O", 0.2403, 0.0163, 0.486], ["O", 0.671, 0.1535, 0.8856], ["O", 0.3584, 0.1887, 0.7664], ["Hf", 0.7178, 0.0971, 0.7112], ["O", 0.5959, 0.8284, 0.7968], ["O", 0.2406, 0.4196, 0.9505], ["O", 0.0298, 0.4226, 0.4157], ["O", 0.5812, 0.9001, 0.8719], ["O", 0.7716, 0.7502, 0.7512], ["O", 0.4865, 0.556, 0.9224], ["Hf", 0.703, 0.2971, 0.856], ["O", 0.4214, 0.3727, 0.4527], ["O", 0.5968, 0.1118, 0.5934], ["O", 0.9587, 0.7477, 0.704], ["Si", 0.3717, 0.9809, 0.5019], ["O", 0.9199, 0.9077, 0.5693], ["O", 0.3854, 0.866, 0.9818], ["O", 0.5971, 0.0547, 0.973], ["Hf", 0.8288, 0.7562, 0.5806], ["Hf", 0.9199, 0.3786, 0.7602], ["O", 0.3751, 0.3887, 0.0158], ["O", 0.6844, 0.9465, 0.7361], ["O", 0.4238, 0.2601, 0.95], ["Si", 0.8267, 0.6433, 0.7798], ["Si", 0.6383, 0.8139, 0.7503], ["O", 0.7638, 0.1082, 0.6487], ["Si", 0.1459, 0.6646, 0.6209], ["O", 0.0397, 0.2519, 0.7434], ["O", 0.9825, 0.9781, 0.8957], ["Si", 0.3439, 0.683, 0.8221], ["O", 0.9775, 0.8032, 0.9547], ["O", 0.4098, 0.0879, 0.5337], ["O", 0.6528, 0.4678, 0.5451], ["Si", 0.456, 0.4436, 0.6812], ["Hf", 0.3584, 0.7132, 0.7137], ["O", 0.7893, 0.3123, 0.8024], ["O", 0.0826, 0.0596, 0.5429], ["O", 0.2074, 0.4176, 0.7644]]}, "structure_after_r2scan": {"lattice_angstrom": [[11.106, 0.0, 0.0], [0.0, 11.106, 0.0], [0.0, 0.0, 32.72]], "sites_fractional": [["Si", 0.971, 0.9836, 0.4229], ["Ge", 0.2696, 0.2585, 0.4395], ["Si", 0.9654, 0.5354, 0.4363], ["Ge", 0.239, 0.7467, 0.4373], ["Si", 0.5174, 0.0273, 0.4211], ["Ge", 0.7364, 0.236, 0.4391], ["Si", 0.5027, 0.4702, 0.4275], ["Ge", 0.7601, 0.7827, 0.4156], ["Si", 0.1352, 0.3583, 0.3871], ["Ge", 0.3722, 0.1401, 0.3834], ["Si", 0.1254, 0.8712, 0.3837], ["Ge", 0.3735, 0.6226, 0.3875], ["Si", 0.633, 0.3642, 0.3812], ["Ge", 0.8683, 0.1388, 0.3819], ["Si", 0.6118, 0.8855, 0.3783], ["Ge", 0.8787, 0.6338, 0.3798], ["Si", 0.0075, 0.2492, 0.3407], ["Ge", 0.2486, 0.0029, 0.3417], ["Si", 0.0068, 0.7542, 0.3391], ["Ge", 0.2455, 0.4965, 0.3427], ["Si", 0.5034, 0.25, 0.3395], ["Ge", 0.7488, 0.0047, 0.3392], ["Si", 0.4977, 0.7445, 0.341], ["Ge", 0.7478, 0.5012, 0.3404], ["Si", 0.1223, 0.125, 0.297], ["Ge", 0.3778, 0.375, 0.297], ["Si", 0.1223, 0.625, 0.297], ["Ge", 0.3778, 0.875, 0.297], ["Si", 0.6223, 0.125, 0.297], ["Ge", 0.8778, 0.375, 0.297], ["Si", 0.6223, 0.625, 0.297], ["Ge", 0.8778, 0.875, 0.297], ["Si", 0.0027, 0.0, 0.2546], ["Ge", 0.2472, 0.25, 0.2546], ["Si", 0.0027, 0.5, 0.2546], ["Ge", 0.2472, 0.75, 0.2546], ["Si", 0.5027, 0.0, 0.2546], ["Ge", 0.7472, 0.25, 0.2546], ["Si", 0.5027, 0.5, 0.2546], ["Ge", 0.7472, 0.75, 0.2546], ["Si", 0.1223, 0.375, 0.2121], ["Ge", 0.3778, 0.125, 0.2121], ["Si", 0.1223, 0.875, 0.2121], ["Ge", 0.3778, 0.625, 0.2121], ["Si", 0.6223, 0.375, 0.2121], ["Ge", 0.8778, 0.125, 0.2121], ["Si", 0.6223, 0.875, 0.2121], ["Ge", 0.8778, 0.625, 0.2121], ["Si", 0.0027, 0.25, 0.1697], ["Ge", 0.2472, 0.0, 0.1697], ["Si", 0.0027, 0.75, 0.1697], ["Ge", 0.2472, 0.5, 0.1697], ["Si", 0.5027, 0.25, 0.1697], ["Ge", 0.7472, 0.0, 0.1697], ["Si", 0.5027, 0.75, 0.1697], ["Ge", 0.7472, 0.5, 0.1697], ["Si", 0.1223, 0.125, 0.1273], ["Ge", 0.3778, 0.375, 0.1273], ["Si", 0.1223, 0.625, 0.1273], ["Ge", 0.3778, 0.875, 0.1273], ["Si", 0.6223, 0.125, 0.1273], ["Ge", 0.8778, 0.375, 0.1273], ["Si", 0.6223, 0.625, 0.1273], ["Ge", 0.8778, 0.875, 0.1273], ["Si", 0.0023, 0.9994, 0.0822], ["Ge", 0.2432, 0.2478, 0.0839], ["Si", 0.0006, 0.5039, 0.0851], ["Ge", 0.2486, 0.7489, 0.084], ["Si", 0.5031, 0.0038, 0.0849], ["Ge", 0.751, 0.2426, 0.0865], ["Si", 0.4993, 0.503, 0.0836], ["Ge", 0.7505, 0.7474, 0.0851], ["Si", 0.1123, 0.3741, 0.043], ["Ge", 0.376, 0.1228, 0.0412], ["Si", 0.124, 0.8704, 0.04], ["Ge", 0.3761, 0.6274, 0.0387], ["Si", 0.6363, 0.3782, 0.0474], ["Ge", 0.8746, 0.1237, 0.0387], ["Si", 0.6229, 0.8728, 0.0454], ["Ge", 0.8928, 0.641, 0.0408], ["Si", 0.9691, 0.2782, 0.0001], ["Ge", 0.273, 0.9727, 0.0003], ["Si", 0.036, 0.7311, 0.9946], ["Ge", 0.2362, 0.4967, 0.0003], ["Si", 0.4475, 0.2767, 0.9989], ["Ge", 0.7309, 0.9985, 0.9977], ["Si", 0.4854, 0.7786, 0.0026], ["Ge", 0.7765, 0.4883, 0.0095], ["Hf", 0.6512, 0.3489, 0.7591], ["O", 0.0667, 0.0027, 0.6281], ["O", 0.6047, 0.4353, 0.8678], ["O", 0.9161, 0.5805, 0.8829], ["O", 0.2354, 0.6104, 0.528], ["Si", 0.3163, 0.3304, 0.924], ["O", 0.8904, 0.652, 0.5307], ["O", 0.1938, 0.781, 0.6445], ["O", 0.2288, 0.2143, 0.9066], ["O", 0.3868, 0.8506, 0.5261], ["O", 0.2555, 0.575, 0.6048], ["Hf", 0.5813, 0.0341, 0.9144], ["Si", 0.438, 0.9509, 0.6552], ["O", 0.3497, 0.3419, 0.6907], ["O", 0.2076, 0.6474, 0.8336], ["O", 0.0209, 0.0435, 0.4654], ["O", 0.178, 0.6585, 0.7257], ["O", 0.8729, 0.3797, 0.9855], ["Si", 0.0535, 0.0072, 0.8534], ["O", 0.0629, 0.6195, 0.4606], ["Si", 0.2682, 0.0633, 0.9071], ["O", 0.915, 0.0481, 0.7219], ["O", 0.4104, 0.0595, 0.9012], ["O", 0.4403, 0.5933, 0.8467], ["O", 0.692, 0.5265, 0.9654], ["O", 0.8536, 0.5035, 0.4661], ["O", 0.3472, 0.6552, 0.7758], ["Si", 0.8056, 0.673, 0.8737], ["O", 0.8695, 0.8867, 0.4354], ["O", 0.7035, 0.7219, 0.4613], ["Hf", 0.0729, 0.6793, 0.5202], ["O", 0.6204, 0.1184, 0.4366], ["O", 0.3965, 0.574, 0.6822], ["O", 0.9136, 0.1406, 0.5895], ["Si", 0.5129, 0.8969, 0.8307], ["O", 0.7848, 0.9491, 0.9448], ["O", 0.1523, 0.1291, 0.6982], ["O", 0.5894, 0.3003, 0.0072], ["O", 0.0739, 0.5819, 0.6555], ["O", 0.4936, 0.0311, 0.8092], ["O", 0.374, 0.3876, 0.8828], ["Si", 0.5538, 0.0964, 0.5444], ["O", 0.8534, 0.8044, 0.8843], ["O", 0.5495, 0.7438, 0.7269], ["O", 0.8786, 0.3477, 0.8774], ["Si", 0.8586, 0.2064, 0.6283], ["Hf", 0.6805, 0.4644, 0.6056], ["O", 0.1959, 0.0046, 0.8687], ["Hf", 0.9859, 0.8707, 0.7521], ["O", 0.9783, 0.6881, 0.7828], ["O", 0.3844, 0.4347, 0.549], ["O", 0.782, 0.2741, 0.7256], ["Si", 0.9702, 0.4607, 0.8633], ["O", 0.5818, 0.1699, 0.7438], ["Hf", 0.5279, 0.814, 0.5612], ["O", 0.0917, 0.4109, 0.8833], ["O", 0.6858, 0.6533, 0.8995], ["Si", 0.9003, 0.884, 0.9225], ["O", 0.6057, 0.9661, 0.5333], ["O", 0.1247, 0.6249, 0.981], ["Si", 0.6114, 0.617, 0.9399], ["O", 0.7869, 0.5173, 0.7608], ["Si", 0.4751, 0.4925, 0.8798], ["O", 0.05, 0.6897, 0.5846], ["Si", 0.0102, 0.155, 0.706], ["O", 0.7075, 0.8848, 0.6101], ["O", 0.3303, 0.0437, 0.6474], ["Si", 0.9978, 0.0187, 0.5847], ["O", 0.7889, 0.328, 0.6183], ["O", 0.471, 0.8749, 0.6155], ["O", 0.1324, 0.9109, 0.7272], ["O", 0.3742, 0.8744, 0.6924], ["O", 0.4532, 0.6492, 0.5671], ["Hf", 0.1485, 0.5745, 0.7812], ["O", 0.2196, 0.0163, 0.9505], ["Si", 0.49, 0.156, 0.7847], ["Hf", 0.0388, 0.2494, 0.8995], ["O", 0.4504, 0.9652, 0.4597], ["O", 0.013, 0.2169, 0.9573], ["O", 0.5721, 0.7368, 0.9644], ["Si", 0.0495, 0.6302, 0.7008], ["O", 0.0761, 0.8462, 0.5065], ["O", 0.5873, 0.2271, 0.5253], ["Si", 0.6568, 0.0123, 0.6233], ["O", 0.5429, 0.4316, 0.723], ["O", 0.3858, 0.8231, 0.8333], ["O", 0.5588, 0.2676, 0.809], ["O", 0.7731, 0.6064, 0.6161], ["Hf", 0.2445, 0.2733, 0.7323], ["O", 0.9507, 0.2203, 0.6665], ["Hf", 0.7348, 0.5969, 0.5002], ["O", 0.5419, 0.4284, 0.6422], ["Si", 0.1028, 0.9876, 0.5021], ["O", 0.7753, 0.6496, 0.8261], ["O", 0.9945, 0.4654, 0.8132], ["O", 0.6831, 0.7245, 0.5462], ["O", 0.0201, 0.9364, 0.8116], ["Si", 0.3328, 0.5692, 0.562], ["O", 0.0233, 0.1508, 0.8497], ["O", 0.579, 0.5091, 0.47], ["Hf", 0.1879, 0.9499, 0.6679], ["O", 0.5734, 0.0121, 0.6669], ["Hf", 0.5126, 0.383, 0.513], ["O", 0.0084, 0.5123, 0.7291], ["O", 0.2388, 0.005, 0.4869], ["O", 0.6734, 0.156, 0.8856], ["O", 0.3573, 0.1878, 0.7682], ["Hf", 0.7218, 0.0966, 0.7111], ["O", 0.5976, 0.8239, 0.7995], ["O", 0.238, 0.4235, 0.9498], ["O", 0.0327, 0.4172, 0.4182], ["O", 0.5816, 0.9025, 0.8735], ["O", 0.7806, 0.7582, 0.7555], ["O", 0.4879, 0.552, 0.9248], ["Hf", 0.7073, 0.3009, 0.8563], ["O", 0.4171, 0.3721, 0.4533], ["O", 0.5911, 0.1076, 0.5936], ["O", 0.9678, 0.7487, 0.7045], ["Si", 0.3736, 0.9754, 0.502], ["O", 0.9195, 0.9022, 0.5748], ["O", 0.3887, 0.8712, 0.9824], ["O", 0.6026, 0.0621, 0.9733], ["Hf", 0.83, 0.7482, 0.5813], ["Hf", 0.9223, 0.3845, 0.7621], ["O", 0.3732, 0.3889, 0.0151], ["O", 0.686, 0.9497, 0.7383], ["O", 0.4229, 0.2628, 0.9495], ["Si", 0.8349, 0.6453, 0.7813], ["Si", 0.6453, 0.8164, 0.7535], ["O", 0.7611, 0.1021, 0.6481], ["Si", 0.1462, 0.6607, 0.6207], ["O", 0.0346, 0.2548, 0.7422], ["O", 0.9841, 0.9789, 0.8975], ["Si", 0.3466, 0.6841, 0.8251], ["O", 0.972, 0.804, 0.9562], ["O", 0.4105, 0.0873, 0.5323], ["O", 0.6514, 0.4672, 0.5448], ["Si", 0.4566, 0.4413, 0.6823], ["Hf", 0.3736, 0.7081, 0.7174], ["O", 0.7902, 0.3197, 0.8022], ["O", 0.0834, 0.0515, 0.546], ["O", 0.2121, 0.4145, 0.7667]]}, "definitions": "The barrier for holes is the channel's valence edge less the insulator's, and that for electrons is the insulator's conduction edge less the channel's. By our own rule, the glass's valence edge passes over one filled level for every 20 anions, which in oxides usually puts it 0.2 to 0.7 eV under the highest, and with nitrogen can put it further. Its conduction edge passes over up to as many empty levels that are spread over fewer than ten atoms.", "run_times": ["r²SCAN and HSE06 on the channel's crystal in our DFT code (8 atoms): 40 s on 16 vCPUs (AMD EPYC).", "melt, quench and vibrations of the glass with PET-MAD, 6 runs (105 atoms): 2,410 to 2,754 s each on 4 vCPUs (AMD EPYC).", "r²SCAN relaxation of the glass in our DFT code, 6 runs (105 atoms): 123 to 707 s each on 16 vCPUs (AMD EPYC, Intel Xeon).", "levels of the glass in our DFT code, once with HSE06 and twice with dielectric-dependent PBE0, 6 runs (105 atoms): 325 to 522 s each on 16 vCPUs (AMD EPYC).", "melt and quench of the insulator on the channel with PET-MAD, 4 runs (230 atoms): 1,186 to 1,481 s each on 16 vCPUs (AMD EPYC).", "r²SCAN dynamics of the stack in our DFT code, 156 runs (230 atoms): 723 to 3,872 s each on 16 vCPUs (AMD EPYC, Intel Xeon).", "r²SCAN relaxation of the stack in our DFT code, 8 runs (230 atoms): 186 to 333 s each on 16 vCPUs (AMD EPYC)."]}